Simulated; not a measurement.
{"material": "amorphous GeTe₆", "nominal_atomic_percent": {"Ge": 14.29, "Te": 85.71}, "how_its_cells_were_made": "A learned potential (a NEP) cooled 6 melts of about 98 atoms (starting temperature 1200 K) at 0.7 K/ps, under 0.3 GPa, and another, PET-MAD, annealed them. VASP, in r²SCAN+rVV10 without spin, then relaxed each glass's atoms and volume at 0 K. The melts were cooled under a load, which was chosen to bring six trial glasses near their measured densities. So fast a quench leaves more disorder than a real glass has, and the composition may really crystallise or unmix.", "cell": "Number 5 of 6. One cell's values scatter about the glass's.", "atoms_in_the_cell": {"Ge": 14, "Te": 84}, "structure": {"method": "A learned potential's quench, last relaxed in r²SCAN+rVV10 by our DFT code.", "cubic_cell_side_angstrom": 15.28, "positions_angstrom": {"Ge": [[1.3, 3.78, 2.11], [4.68, 9.44, 6.48], [5.31, 8.61, 12.96], [3.52, 5.48, 6.29], [6.29, 12.67, 1.2], [1.47, 2.69, 14.27], [11.88, 12.72, 13.9], [9.9, 11.01, 1.15], [10.59, 14.95, 8.15], [13.61, 1.86, 1.58], [7.47, 8.68, 8.65], [13.86, 11.24, 10.56], [7.21, 0.99, 9.09], [9.83, 14.07, 2.73]], "Te": [[4.88, 8.2, 8.79], [3.57, 5.73, 11.32], [12.14, 2.97, 11.61], [8.24, 11.74, 3.06], [14.81, 14.86, 1.26], [5.62, 11.87, 6.74], [12.47, 4.9, 3.54], [11.27, 14.28, 10.65], [12.8, 6.83, 13.56], [2.49, 0.75, 0.48], [2.39, 12.25, 9.49], [11.19, 9.44, 4.01], [8.89, 11.91, 14.16], [8.89, 13.08, 7.64], [5.6, 14.54, 13.51], [10.17, 2.24, 4.36], [13.67, 6.88, 2.02], [13.5, 11.24, 6.97], [1.65, 11.68, 2.02], [12.22, 15.06, 6.14], [2.2, 9.37, 5.72], [12.2, 12.24, 1.28], [6.11, 6.58, 1.09], [8.96, 8.41, 13.66], [6.25, 2.56, 10.91], [2.45, 3.11, 6.19], [1.46, 6.33, 3.15], [15.23, 12.38, 4.17], [13.89, 8.95, 3.85], [11.96, 10.17, 9.1], [2.05, 7.09, 0.27], [6.32, 6.48, 11.91], [9.01, 6.62, 8.9], [8.44, 14.37, 0.26], [5.75, 5.26, 7.6], [5.68, 10.92, 11.77], [4.21, 6.14, 3.86], [14.2, 14.57, 13.73], [10.47, 7.69, 6.53], [1.63, 7.09, 7.16], [2.74, 8.12, 12.67], [0.49, 10.21, 9.06], [10.9, 7.55, 11.67], [8.61, 4.57, 3.9], [13.21, 6.65, 9.54], [10.09, 8.42, 1.02], [0.97, 15.09, 4.39], [5.07, 14.31, 2.94], [9.85, 3.97, 12.82], [12.95, 6.34, 6.75], [6.28, 8.3, 4.72], [14.36, 2.84, 3.92], [7.81, 13.94, 10.08], [11.48, 12.43, 5.33], [8.11, 1.8, 12.79], [3.49, 14.58, 11.75], [12.91, 9.39, 14.7], [8.15, 9.82, 6.32], [0.92, 0.09, 7.15], [3.21, 11.01, 14.37], [9.4, 1.98, 8.02], [0.52, 4.64, 11.25], [0.6, 4.06, 8.49], [4.08, 11.71, 3.32], [13.99, 13.91, 10.41], [5.06, 1.63, 14.87], [11.86, 4.2, 9.19], [8.11, 10.25, 10.64], [14.82, 10.17, 12.81], [5.86, 9.17, 0.18], [6.34, 3.0, 6.05], [3.01, 12.85, 6.88], [7.39, 3.43, 1.7], [11.01, 1.5, 1.52], [14.27, 3.42, 14.85], [11.5, 0.17, 14.04], [1.57, 12.62, 12.81], [8.01, 0.41, 4.05], [8.38, 5.4, 15.22], [5.27, 0.83, 7.4], [3.18, 4.6, 15.13], [3.08, 2.4, 3.58], [1.77, 2.14, 11.75], [14.15, 1.89, 7.95]]}}, "density": {"method": "The volume that VASP's r²SCAN+rVV10 gave after the learned potential's quench.", "known_error": "It was about 4% under the measured density in 32 chalcogenide glasses and films.", "g_per_cm3": 5.46}, "thermal_conductivity": {"method": "Calculated by the harmonic theory of Allen and Feldman, in r²SCAN+rVV10 without spin, by our plane-wave PAW DFT code. That relaxed the cell's atoms again at its volume, to 0.003 eV/Å, and found its force constants by perturbation theory, at 300 eV and Γ. They were interpolated to 4×4×4 wavevectors, with the long-ranged forces of the Born charges. A mode's diffusivity sums its couplings to the others by the heat flux, and we gave that sum's delta function a Gaussian's standard deviation of 0.26 meV, which is four spacings of the lower half of the modes. The modes have Bose–Einstein statistics, and the structure is frozen at every temperature. Anharmonicity, the long free paths of sound waves, any electrons' heat and a film's interfaces are left out.", "known_error": "It usually reads low, and it failed its check on changes. For about 35 chalcogenide glasses and films at room temperature, it gave a median of about 0.75 of the measured value, and 0.6 to 1.15 for eight in ten. Most bulk selenides read about 0.7, as did Ge₂Sb₂Te₅, the best-measured film, while one laboratory's films and two Te-rich glasses mostly read high. It followed the changes among bulk Ge–Ga–Se glasses, but among like tellurides it did worse than assuming none. Other temperatures are unchecked, and many such glasses soften or crystallise below 600 K.", "at_300_k_w_per_m_k": 0.121, "along_x_y_and_z_at_300_k_w_per_m_k": [0.121, 0.122, 0.121], "by_temperature_w_per_m_k": {"100 K": 0.116, "150 K": 0.119, "200 K": 0.12, "250 K": 0.121, "300 K": 0.121, "400 K": 0.122, "500 K": 0.122, "600 K": 0.122}}, "dielectric_response": {"method": "Perturbation theory in r²SCAN+rVV10 by our DFT code, on one shifted k-point, with the ions' part from the harmonic modes at Γ. One soft mode can dominate that part in a cell.", "known_error": "These weren't checked against measurements, and defect levels in a quenched cell's gap can inflate them. In 99 chalcogenide cells the electronic constant was a median 6% above that of a method in VASP, and the static one 9%. In this cell, the program warned that the k-points may be too few for this response.", "electronic_dielectric_constant": 17.6, "static_dielectric_constant": 35.7, "mean_born_charges_e": {"Ge": 2.17, "Te": -0.36}}, "run_times": ["r²SCAN+rVV10 relaxation, perturbation theory with a field and Allen–Feldman sums in our DFT code (98 atoms): 3,444 s on 16 vCPUs (AMD EPYC)."]}